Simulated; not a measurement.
{"formula": "La3Ag4In2", "space_group": "C2/m", "property": "Bader charges", "method": {"name": "r²SCAN, with Bader's analysis of the density", "program": "our DFT code", "known_error": "In our tests on over 100 crystals, our DFT code's and VASP's mean charges of an element differed by 0.01 e in the median, and by about 0.3 e at most, in perchlorates, where our DFT code's match a calculation with all the electrons."}, "notes": ["Sites are numbered by element in the order of the structure's list, and are given only where an element's atoms differ by 0.05 e or more.", "A Bader charge is not an oxidation state: in a salt it's usually smaller, and in an alloy it also counts how the atoms share the space.", "Our own script averages the atoms' charges, and gives any maximum of the density on a bond between two like atoms of a non-metal or metalloid to those atoms.", "Electrons between the atoms, as in an electride, count as an atom's unless the density has a maximum there."], "values": {"mean_charges_e": {"La": 1.43, "Ag": -0.82, "In": -0.51}, "charges_of_unlike_sites_e": {"La1": 1.47, "La2": 1.41}, "mean_basin_volumes_Å3": {"La": 24.2, "Ag": 26.1, "In": 27.5}}, "structure": {"cell": {"a": 11.421, "b": 4.852, "c": 9.27, "beta": 115.36}, "sites": [["La", "2a", 0, 0, 0], ["La", "4i", 0.3475, 0, 0.3188], ["Ag", "4i", 0.0814, 0, 0.4154], ["Ag", "4i", 0.2806, 0, 0.9458], ["In", "4i", 0.3645, 0, 0.6986]], "relaxed_in": "r²SCAN", "starting_structure": "a calculated one from the Alexandria database"}, "ground_state": {"method": "r²SCAN", "program": "our DFT code", "energy_above_hull_meV_per_atom": 38, "magnetic_order": "none"}, "run_times": {"this_property": ["Our DFT code, r²SCAN single point with Bader charges (9 atoms, 400 k-points): 19 s on 16 vCPUs (AMD EPYC)."]}}